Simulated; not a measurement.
{"formula": "Sc5Ir4Sn", "space_group": "P4/mmm", "property": "electric field gradients and quadrupole couplings", "method": {"name": "r²SCAN", "program": "dft", "known_error": "These runs use's own PAW data, which differ from the ground state's."}, "notes": ["The gradients are for atoms at rest. Vzz is the tensor's principal value of largest size. A coupling is the size of eQVzz/h, for the isotope's tabulated quadrupole moment Q (Stone, IAEA, INDC(NDS)-0833, 2021). A site's number counts its element's sites in the structure's order.", "Spin–orbit coupling is left out, which can move the gradients at and beside Ir and Sn. In our tests it moved some heavy elements' by next to nothing, and Bi's in Bi₂Se₃ by over half."], "caution": "Some of these results are doubtful; see the notes after them.", "structure": {"cell": {"a": 3.151, "c": 18.039}, "sites": [["Sc", "1a", 0, 0, 0], ["Sc", "2g", 0, 0, 0.1836], ["Sc", "2g", 0, 0, 0.3687], ["Ir", "2h", 0.5, 0.5, 0.0921], ["Ir", "2h", 0.5, 0.5, 0.2785], ["Sn", "1d", 0.5, 0.5, 0.5]], "relaxed_in": "r²SCAN", "starting_structure": "a calculated one from the Alexandria database"}, "values": {"sites": {"Sc1": {"Vzz_1e21_V_per_m2": -1.16, "asymmetry": 0.0, "isotope": "45Sc", "quadrupole_coupling_size_MHz": 6.18, "highest_NQR_line_MHz": 1.32}, "Sc2": {"Vzz_1e21_V_per_m2": -1.16, "asymmetry": 0.0, "isotope": "45Sc", "quadrupole_coupling_size_MHz": 6.2, "highest_NQR_line_MHz": 1.33}, "Sc3": {"Vzz_1e21_V_per_m2": -0.07, "asymmetry": 0.0, "isotope": "45Sc", "quadrupole_coupling_size_MHz": 0.391, "highest_NQR_line_MHz": 0.084}, "Ir1": {"Vzz_1e21_V_per_m2": 11.8, "asymmetry": 0.0, "Vzz_axis": "along c", "isotope": "191Ir", "quadrupole_coupling_size_MHz": 232, "highest_NQR_line_MHz": 116}, "Ir2": {"Vzz_1e21_V_per_m2": 8.35, "asymmetry": 0.0, "Vzz_axis": "along c", "isotope": "191Ir", "quadrupole_coupling_size_MHz": 165, "highest_NQR_line_MHz": 82.4}, "Sn": {"Vzz_1e21_V_per_m2": -17.6, "asymmetry": 0.0}}}, "ground_state": {"method": "r²SCAN", "program": "dft", "energy_above_hull_meV_per_atom": 17, "magnetic_order": "none"}, "notes_on_the_results": {"notes": ["By Löwdin's projections in the DFT code, Ir1's d orbitals hold 8.13 electrons, and dxy + dx²−y² − (dxz + dyz)/2 − dz² is −0.06, with z along the axis of Vzz; Ir2's d orbitals hold 8.11 electrons, and dxy + dx²−y² − (dxz + dyz)/2 − dz² is −0.12, with z along the axis of Vzz. These counts move charge from anions to cations, so they compare only between sites with like neighbours, and to about 0.03 electron. A positive imbalance makes Vzz more positive, but uneven p orbitals, which aren't counted, often outweigh it.", "The gradient at Ir1 and Ir2 is less sure than the known error says.", "At Sc1, Sc2, Sc3 and Sn, a coarser mesh of k-points may change the gradient by up to a quarter, or by 0.04 × 10²¹ V/m² where it is small."]}, "run_times": {"this_property": ["r²SCAN single point with electric field gradients (10 atoms, 2,166 k-points): 1.8 min on 4 vCPUs (Intel Xeon).", "r²SCAN single point with electric field gradients on a coarser k-mesh as a check (10 atoms, 1,024 k-points): 57 s on 4 vCPUs (Intel Xeon).", "r²SCAN single point (10 atoms, 484 k-points): 25 s on 4 vCPUs (AMD EPYC).", "Together these used 13 vCPU-minutes."]}}